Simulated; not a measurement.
{"formula": "Mn6Ge2N", "space_group": "P-4m2", "property": "plasma frequency and Fermi velocity", "method": {"name": "r²SCAN", "program": "The DFT code and BoltzTraP2 26.3.1", "known_error": "In our tests on 28 metals, its plasma frequencies missed the measured ones by 13% in the median and were mostly too high, most of all in the magnets Fe and FeSn, at 1.7 and 2.6 times the measured."}, "notes": ["BoltzTraP2 interpolated the bands from 3750 irreducible k-points. The sums over the Fermi surface are at 300 K, without spin–orbit coupling. The plasma frequency is Drude's, unscreened. All electrons are taken to have one mean free path λ, which isn't calculated. Correlations that make electrons heavier are left out.", "These are the figures of the magnetic order that is given, and can change much with that order.", "The remaining notes are on the crystal's structure and ground state.", "A non-collinear magnetic order, of which none was calculated, may be lower.", "r²SCAN can give a metal moments that are too large, or that the real one lacks, and can choose the wrong order.", "r²SCAN's large moments on Mn made several metals' volumes over 5% too large in our tests."], "values": {"plasma_frequency_eV": 2.19, "rms_fermi_velocity_1e5_m_per_s": 2.27, "resistivity_times_mean_free_path_1e-16_ohm_m2": 27.1, "lowest_plasma_frequency_eV": 0.99, "highest_plasma_frequency_eV": 2.59, "resistivity_times_mean_free_path_along_best_axis_1e-16_ohm_m2": 19.8, "resistivity_times_mean_free_path_along_worst_axis_1e-16_ohm_m2": 103}, "structure": {"cell": {"a": 3.946, "c": 7.921}, "sites": [["Mn", "2e", 0, 0, 0.2565], ["Mn", "2g", 0, 0.5, 0.0154], ["Mn", "2g", 0, 0.5, 0.4899], ["Ge", "2f", 0.5, 0.5, 0.2658], ["N", "1a", 0, 0, 0]], "relaxed_in": "r²SCAN", "starting_structure": "a calculated one, made by putting other elements into a structure from the Materials Project or the Crystallography Open Database and relaxing it with the learned potential PET-OMat"}, "ground_state": {"method": "r²SCAN", "program": "dft", "energy_above_hull_meV_per_atom": 20, "magnetic_order": "antiferromagnetic"}, "notes_on_the_results": {"notes": ["The plasma frequency is 2.59 eV in the ab plane and 0.99 along c, with a root mean square of 2.19. On their own k-mesh, these sums have 0.49 states per eV and atom at the Fermi level.", "The resistivity times λ is 19.8 × 10⁻¹⁶ Ω m² in the ab plane and 103 along c, with a harmonic mean of 27.1.", "The remaining notes are on the crystal's structure and ground state.", "The crystal's relaxation began in space group P4/mmm with 9 atoms in the primitive cell, and didn't keep that symmetry."]}, "run_times": {"this_property": ["r²SCAN single point with band energies, 23 runs (18 atoms, 392 k-points, spin-polarised): from 36 s (bands at 44 k-points) to 2.4 min (bands at 416 k-points) on 16 vCPUs (AMD EPYC), summing to 41 min.", "BoltzTraP2, band interpolation and Boltzmann transport, 5 runs (18 atoms, 20 bands): from 3 s (44 irreducible k-points) to 20 s (1,356 irreducible k-points) on 4 vCPUs (AMD EPYC), summing to 38 s.", "BoltzTraP2, band interpolation and Boltzmann transport (18 atoms, 20 bands, 3,750 irreducible k-points): 3.2 min on 32 vCPUs (AMD EPYC).", "Together these used 13 vCPU-hours."]}}